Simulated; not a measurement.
{"material": "amorphous SiO₂/largely crystalline HfO₂ with an oxide layer of Sm, at 10.9×10¹⁴ cations/cm²", "family": "thinner and thicker dipole layers between amorphous silica and largely crystalline hafnia", "design": {"dopant": "Sm", "codopant": null, "share": 50, "cations": 12}, "added_cations_1e14_per_cm2": {"Sm": 10.88}, "method": "Learned potentials made this structure. NEP89 quenched the two films, and PET-MAD relaxed them, and then, with every mass set to 25 u, melted the middle of the stack at 5000 K, held it at 3200 K for 4.5 ps, cooled it to 1400 K in 9 ps and then to 100 K, and relaxed it. r²SCAN in our DFT code at 500 eV (PAW, Γ point, dipole correction) then relaxed it for up to 12 steps, towards 0.12 eV/Å. Atoms tagged 0 stayed where the potentials put them, and those tagged 2 moved as one body. The undoped stacks' and crystalline oxides' values were calculated beforehand in our DFT code, with the same PAW files. A threshold shift is the vacuum step of a blank, which is the same stack with a layer of HfO₂, less this stack's. The learned potential is poor for open 4f shells, so it melted Y in place of Sm, and only the DFT relaxation tells the two apart. There Sm is trivalent, with its 4f electrons held in the core, so their levels are left out of the gap. The blank's layer has as many cations as this one. What HSE06 adds to the blank is taken from a blank with eight. No cell was tested for whether bonds still join the silica to the hafnia.", "check_against_measurements": "At this dose the method failed its check. With La, Al and Y, mean shifts from the blank were 0.37 V off, where predicting no shift gives 0.29, though the three came out in the measured order. From the stack with no layer, which wasn't the check's zero, they were 0.20 V off. The measured values were interpolated or scaled from other doses, and the other elements and quantities are unchecked at this one. No measured shift was compared for Sm.", "limits": "There is no silicon channel, gate metal or fixed charge, and the layer was put at the interface by hand. The potentials have no explicit long-range electrostatics. PET-MAD's energies favour large dipoles more than r²SCAN's do, so it probably exaggerates differences between layers. The slab's free faces can set its gap. The melt's height is fixed by an assumed volume for each oxide, which the added thickness mostly repeats.", "note": "This is one small glass. Its step scatters from glass to glass by 0.6 to 1.2 V, depending on the layer, so only the mean of many is a prediction. A state's shares are as our DFT code divides it among the atoms, and another division would give other shares.", "caution": "Some of these results are doubtful; see the notes after them.", "zero_of_the_shifts": "The blank only adds HfO₂ to HfO₂, which should shift nothing, yet its vacuum step lies 0.41 ± 0.05 V from that of the stack with no layer, for an unknown cause. So the zero of these shifts is unsure by about that much, and those from the blank were mostly more negative than the measured ones.", "threshold_shift_of_all_cells_V": {"mean": -0.687, "standard_error": 0.083, "cells": 125, "mean_from_the_stack_with_no_layer": -0.275}, "r2SCAN": {"vacuum_step_hafnia_less_silica_eV": -0.595, "slab_gap_eV": 4.473, "highest_filled_state_shares": {"O": 0.95, "Si": 0.0, "Hf": 0.05, "Sm": 0.0}, "lowest_empty_state_shares": {"O": 0.6, "Si": 0.2, "Hf": 0.1, "Sm": 0.09}, "threshold_shift_V": -0.751, "largest_force_left_eV_per_angstrom": 0.162, "dopants": {"Sm": {"effective_coordination_number": 5.19, "oxygen_bond_angstrom": 2.326, "share_of_its_oxygens_on_Si": 0.43, "share_of_its_oxygens_on_Hf": 0.62}}, "Si_O_Si_bridges": 40, "oxygens_on_one_Si": 16, "O_O_bonds": 0}, "HSE06_on_that_structure": {"vacuum_step_hafnia_less_silica_eV": -0.685, "slab_gap_eV": 5.483}, "structure_from_the_learned_potentials": {"cell_angstrom": [10.5, 10.5, 31.0], "elements": "O Si Si Si O O O Si O O O O O O O Si O O Si Si O O Si O O Si O O Si O Si O Si O Si O O O Si O O O O O Si Si O O O Si O O O O Si O O Si O O O O O Si O Si O Si Si Si O O O O Hf O O O Hf Hf O Hf O Hf Hf O O Hf O O O O Hf O O O O Hf Hf O O O Hf O O Hf O O O O Hf O Hf Hf O O Hf Hf Hf O O O O O O O O O Hf O O Hf Hf Hf Hf O O O O Hf O O O O Sm O O Sm O O O O O Sm Sm Sm O Sm O O O O Sm Sm O Sm Sm O O O O O Sm Sm", "tags": "000101011001010100111011011100010111100000010000100101010111101011000101121212111112222212121112122222221121222112121211212212111121221211222111111111111111111111111111111111", "positions_angstrom": [[7.743, 0.365, 5.666], [9.655, 6.299, 8.285], [7.18, 1.645, 6.541], [9.56, 6.682, 11.483], [1.966, 5.513, 5.868], [2.429, 3.418, 9.75], [10.245, 7.582, 7.5], [2.679, 9.799, 10.341], [2.481, 0.865, 10.724], [6.762, 8.245, 5.472], [7.498, 1.3, 8.119], [8.765, 2.978, 13.348], [8.402, 5.485, 7.634], [7.774, 9.374, 14.115], [0.429, 5.288, 8.207], [3.268, 2.005, 17.53], [3.124, 0.401, 6.893], [3.268, 7.054, 7.631], [5.667, 9.559, 11.32], [1.666, 3.324, 15.462], [8.964, 8.104, 11.99], [9.973, 4.476, 5.915], [4.87, 6.644, 11.325], [6.901, 9.931, 10.258], [5.882, 6.712, 7.459], [5.314, 4.618, 13.497], [10.168, 8.361, 14.328], [2.274, 7.716, 13.777], [1.796, 0.036, 7.763], [5.55, 1.588, 6.342], [4.544, 6.226, 8.217], [1.785, 8.897, 11.365], [3.195, 3.532, 8.309], [9.411, 6.612, 9.872], [8.448, 4.551, 13.567], [3.007, 3.38, 18.343], [3.019, 2.411, 15.914], [1.057, 1.199, 8.657], [6.973, 10.341, 8.668], [4.412, 6.795, 5.332], [4.245, 4.676, 7.835], [9.366, 8.758, 5.48], [4.045, 2.17, 8.418], [5.699, 7.975, 11.88], [7.913, 9.271, 6.061], [8.308, 4.665, 6.237], [7.144, 5.593, 5.434], [2.264, 9.379, 8.808], [5.496, 5.357, 12.028], [2.872, 6.86, 6.053], [5.365, 10.351, 8.31], [4.919, 6.485, 9.739], [7.734, 9.245, 7.71], [4.236, 9.498, 10.573], [6.051, 6.814, 5.847], [0.359, 2.404, 10.979], [7.751, 3.126, 6.211], [2.012, 7.53, 12.185], [5.667, 0.102, 12.555], [0.635, 6.612, 12.065], [3.286, 6.737, 11.639], [1.903, 3.441, 7.297], [9.523, 0.13, 12.9], [0.908, 4.65, 6.774], [8.833, 5.434, 12.234], [9.166, 9.089, 13.281], [0.64, 10.018, 6.792], [0.274, 8.526, 6.3], [4.538, 0.976, 7.46], [1.54, 2.038, 10.003], [1.712, 7.989, 5.662], [10.328, 9.823, 16.827], [2.412, 8.223, 18.536], [2.182, 5.782, 23.846], [9.936, 2.349, 21.492], [10.155, 2.287, 23.64], [6.187, 5.35, 19.762], [2.183, 9.282, 23.849], [4.986, 2.406, 21.55], [5.27, 5.71, 21.457], [8.778, 0.596, 21.259], [0.19, 8.12, 17.976], [2.888, 9.467, 20.941], [3.648, 9.281, 25.247], [6.313, 0.538, 24.145], [7.428, 2.289, 23.847], [4.9, 5.787, 23.662], [6.313, 7.536, 24.145], [2.229, 0.809, 18.056], [4.943, 0.535, 25.619], [0.863, 3.921, 21.841], [7.758, 4.038, 25.663], [9.852, 9.354, 21.565], [6.691, 3.67, 17.2], [2.414, 5.61, 19.646], [7.425, 9.288, 23.85], [3.2, 1.836, 20.693], [3.648, 2.281, 25.247], [8.905, 2.286, 25.227], [10.197, 7.536, 25.594], [7.757, 0.539, 25.662], [10.154, 5.785, 23.64], [3.647, 5.781, 25.244], [4.9, 9.287, 23.664], [8.887, 7.651, 17.287], [1.83, 0.458, 20.147], [2.5, 7.531, 25.663], [8.628, 7.958, 21.178], [2.5, 4.031, 25.662], [4.944, 7.533, 25.62], [1.068, 0.531, 24.128], [9.238, 5.248, 14.831], [2.051, 7.525, 20.401], [1.068, 4.031, 24.125], [0.82, 0.594, 21.957], [2.5, 0.531, 25.668], [7.428, 3.865, 19.201], [8.905, 5.785, 25.227], [2.252, 3.729, 20.291], [6.216, 3.981, 22.112], [10.198, 4.033, 25.596], [8.694, 5.033, 18.323], [10.196, 0.536, 25.595], [4.944, 4.035, 25.621], [6.095, 2.284, 19.932], [4.901, 2.288, 23.664], [5.79, 0.451, 21.924], [0.215, 6.841, 19.535], [4.797, 8.996, 21.55], [0.754, 7.655, 21.978], [2.183, 2.28, 23.849], [8.082, 9.175, 16.201], [1.068, 7.532, 24.125], [8.904, 9.286, 25.227], [6.668, 1.671, 16.89], [7.427, 5.787, 23.848], [3.776, 9.627, 15.495], [1.224, 7.317, 16.434], [7.758, 7.536, 25.662], [6.313, 4.037, 24.146], [10.153, 9.286, 23.64], [3.823, 4.173, 21.41], [0.59, 2.196, 19.786], [1.911, 0.647, 13.851], [7.519, 1.088, 13.701], [8.758, 3.82, 20.881], [1.733, 4.776, 16.168], [0.333, 1.962, 13.016], [5.912, 1.382, 15.103], [3.803, 7.14, 21.268], [0.287, 9.578, 19.698], [4.494, 5.613, 14.462], [6.775, 10.04, 17.495], [1.543, 9.463, 15.118], [4.868, 7.694, 14.856], [4.367, 9.348, 17.727], [6.857, 7.621, 15.728], [9.567, 6.028, 21.21], [0.412, 2.422, 15.902], [8.186, 1.801, 18.512], [5.422, 9.348, 19.725], [8.348, 0.93, 15.886], [2.885, 6.015, 17.534], [7.751, 5.705, 16.525], [6.125, 7.515, 22.063], [0.777, 6.102, 14.621], [4.052, 1.202, 13.995], [6.898, 4.681, 14.08], [4.448, 7.301, 16.932], [1.461, 3.734, 13.909], [4.705, 1.265, 17.618], [4.798, 3.124, 13.316], [10.099, 1.382, 17.514], [7.049, 0.334, 19.88]]}, "structure_after_r2SCAN": {"cell_angstrom": [10.5, 10.5, 31.0], "elements": "O Si Si Si O O O Si O O O O O O O Si O O Si Si O O Si O O Si O O Si O Si O Si O Si O O O Si O O O O O Si Si O O O Si O O O O Si O O Si O O O O O Si O Si O Si Si Si O O O O Hf O O O Hf Hf O Hf O Hf Hf O O Hf O O O O Hf O O O O Hf Hf O O O Hf O O Hf O O O O Hf O Hf Hf O O Hf Hf Hf O O O O O O O O O Hf O O Hf Hf Hf Hf O O O O Hf O O O O Sm O O Sm O O O O O Sm Sm Sm O Sm O O O O Sm Sm O Sm Sm O O O O O Sm Sm", "tags": "000101011001010100111011011100010111100000010000100101010111101011000101121212111112222212121112122222221121222112121211212212111121221211222111111111111111111111111111111111", "positions_angstrom": [[7.743, 0.365, 5.666], [9.655, 6.299, 8.285], [7.18, 1.645, 6.541], [9.549, 6.678, 11.471], [1.966, 5.513, 5.868], [2.441, 3.418, 9.75], [10.245, 7.582, 7.5], [2.672, 9.794, 10.336], [2.491, 0.866, 10.709], [6.762, 8.245, 5.472], [7.498, 1.3, 8.119], [8.726, 3.053, 13.366], [8.402, 5.485, 7.634], [7.669, 9.326, 14.046], [0.429, 5.288, 8.207], [3.343, 1.801, 17.602], [3.124, 0.401, 6.893], [3.268, 7.054, 7.631], [5.65, 9.497, 11.287], [1.724, 3.167, 15.542], [8.982, 8.11, 11.956], [9.973, 4.476, 5.915], [4.846, 6.597, 11.307], [6.892, 9.888, 10.242], [5.882, 6.712, 7.459], [5.348, 4.569, 13.49], [10.012, 8.395, 14.417], [2.229, 7.69, 13.703], [1.796, 0.036, 7.763], [5.55, 1.588, 6.342], [4.544, 6.226, 8.217], [1.761, 8.887, 11.331], [3.195, 3.532, 8.309], [9.38, 6.596, 9.862], [8.434, 4.616, 13.621], [3.049, 3.156, 18.431], [3.063, 2.256, 15.999], [1.057, 1.199, 8.657], [6.973, 10.341, 8.668], [4.412, 6.795, 5.332], [4.245, 4.676, 7.835], [9.366, 8.758, 5.48], [4.045, 2.17, 8.418], [5.677, 7.923, 11.866], [7.913, 9.271, 6.061], [8.308, 4.665, 6.237], [7.144, 5.593, 5.434], [2.264, 9.379, 8.808], [5.459, 5.31, 12.014], [2.872, 6.86, 6.053], [5.365, 10.351, 8.31], [4.941, 6.466, 9.727], [7.734, 9.245, 7.71], [4.222, 9.446, 10.54], [6.051, 6.814, 5.847], [0.347, 2.426, 10.941], [7.751, 3.126, 6.211], [1.983, 7.505, 12.122], [5.631, 0.042, 12.501], [0.63, 6.572, 11.983], [3.259, 6.707, 11.576], [1.903, 3.441, 7.297], [9.475, 0.101, 12.863], [0.908, 4.65, 6.774], [8.813, 5.475, 12.27], [9.087, 9.08, 13.263], [0.64, 10.018, 6.792], [0.274, 8.526, 6.3], [4.538, 0.976, 7.46], [1.54, 2.042, 9.996], [1.712, 7.989, 5.662], [10.396, 9.661, 16.903], [2.543, 7.873, 18.608], [2.151, 5.457, 23.886], [9.934, 2.142, 21.537], [10.124, 1.962, 23.68], [5.735, 4.883, 19.74], [2.152, 8.957, 23.889], [5.02, 2.065, 21.608], [5.059, 5.369, 21.527], [8.866, 0.4, 21.394], [0.356, 7.928, 17.958], [2.963, 9.205, 20.926], [3.617, 8.956, 25.287], [6.282, 0.213, 24.185], [7.397, 1.964, 23.887], [4.869, 5.462, 23.702], [6.282, 7.211, 24.185], [2.303, 0.576, 18.058], [4.912, 0.21, 25.659], [0.9, 3.571, 21.934], [7.728, 3.713, 25.703], [9.934, 9.16, 21.59], [6.856, 3.439, 17.302], [2.546, 5.35, 19.855], [7.394, 8.962, 23.89], [3.283, 1.559, 20.662], [3.617, 1.956, 25.287], [8.874, 1.961, 25.267], [10.166, 7.211, 25.634], [7.726, 0.214, 25.702], [10.123, 5.46, 23.68], [3.616, 5.456, 25.284], [4.869, 8.962, 23.704], [9.074, 7.457, 17.209], [1.894, 0.208, 20.199], [2.469, 7.206, 25.703], [8.519, 8.167, 20.75], [2.469, 3.706, 25.702], [4.913, 7.208, 25.66], [1.038, 0.206, 24.168], [9.267, 5.201, 14.898], [2.045, 7.259, 20.488], [1.037, 3.706, 24.165], [0.886, 0.296, 21.982], [2.469, 0.206, 25.708], [7.241, 3.564, 19.335], [8.874, 5.46, 25.267], [2.276, 3.454, 20.421], [6.199, 3.703, 22.118], [10.168, 3.708, 25.636], [8.332, 5.202, 18.842], [10.165, 0.211, 25.635], [4.913, 3.71, 25.661], [6.13, 1.916, 19.999], [4.87, 1.963, 23.704], [5.802, 0.108, 21.985], [0.308, 6.548, 19.416], [4.831, 8.67, 21.604], [0.627, 7.402, 21.945], [2.152, 1.955, 23.889], [8.28, 9.038, 16.113], [1.037, 7.207, 24.165], [8.873, 8.96, 25.267], [6.774, 1.409, 16.959], [7.396, 5.462, 23.888], [3.85, 9.498, 15.439], [1.43, 7.215, 16.4], [7.727, 7.211, 25.702], [6.282, 3.712, 24.186], [10.122, 8.961, 23.68], [3.736, 3.777, 21.688], [0.643, 1.955, 19.837], [1.923, 0.572, 13.773], [7.438, 1.146, 13.64], [8.713, 3.521, 20.872], [1.663, 4.559, 16.352], [0.321, 1.956, 13.048], [5.916, 1.225, 15.209], [3.687, 6.908, 21.575], [0.437, 9.296, 19.712], [4.372, 5.465, 14.406], [6.925, 9.819, 17.505], [1.56, 9.418, 15.144], [5.005, 7.625, 14.744], [4.428, 9.132, 17.77], [6.998, 7.529, 15.712], [9.191, 5.94, 20.81], [0.448, 2.219, 15.781], [8.238, 1.596, 18.588], [5.48, 8.927, 19.774], [8.424, 0.763, 15.883], [3.107, 5.711, 17.652], [7.728, 5.65, 16.688], [6.142, 7.117, 22.051], [0.905, 5.941, 14.645], [4.073, 1.119, 13.95], [6.889, 4.842, 14.115], [4.637, 7.085, 16.876], [1.679, 3.652, 13.994], [4.787, 1.092, 17.675], [5.132, 3.006, 13.297], [10.204, 1.256, 17.597], [7.222, -0.147, 19.929]]}, "notes_on_the_results": {"known_limit": "Where our DFT code holds a lanthanide's 4f shell in the core, it uses pslibrary's PAW files with an added f projector. That projector was set by agreement with VASP, so a repeat in VASP isn't wholly independent. "}, "run_times": ["melt and quench of 2 cells with the learned potential PET-MAD, 64 runs (174 atoms): 2,109 to 6,602 s each on 4 vCPUs (AMD EPYC, Intel Xeon).", "r²SCAN relaxation in our DFT code, 126 runs (174 atoms): 210 to 1,578 s each on 16 vCPUs (AMD EPYC, Intel Xeon).", "HSE06 single point in our DFT code, 4 runs (174 atoms): 785 to 1,140 s each on 16 vCPUs (AMD EPYC, Intel Xeon)."]}